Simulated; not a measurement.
{"formula": "YbI2", "space_group": "P-3m1", "property": "one free layer's structure and bands, and the energy to peel it off the crystal", "method": {"name": "r²SCAN+rVV10, with HSE06 for the gap that is marked so", "program": "dft", "known_error": "In our tests its exfoliation energies lay within the wide scatter of measurements for three crystals and 35% under the one measurement for a fourth, the gaps of 11 monolayers were on average a fifth narrower than tunnelling spectra give on a substrate (which itself narrows them), and the ionisation energies of three dichalcogenides were within 0.15 eV of the usual values on a substrate, so that with the narrow gaps their affinities came out 0.4 to 0.6 eV too large, while wide-gap BN's ionisation energy was 1.5 eV too small. Those tests were all without HSE06."}, "notes": ["The layer's other figures leave out spin–orbit coupling.", "The shortest contact between the crystal's layers is I–I.", "The layer was relaxed with about 14 Å of vacuum between its images, keeping its symmetry, and wasn't tested for distortions or unstable vibrations. Its cell is converged to about 0.3% by its stress, with any steps made between relaxations in fixed cells.", "The space group and the ground state are the bulk crystal's, as are the sizes of the errors in the later notes, though their warnings about the method hold for the layer too.", "The remaining notes are on the crystal's structure and ground state.", "r²SCAN binds trivalent Yb too weakly, by about 0.6 eV for each Yb atom beyond its usual error, and divalent YbCl₂ by 0.4, in our tests against measurement.", "r²SCAN puts ytterbium's filled 4f states too high, so the real gap may be much wider than r²SCAN's.", "The ground state's two gaps alone don't show whether spin–orbit coupling has inverted the bands.", "With spin–orbit coupling a gap in r²SCAN+rVV10 is usually too narrow, unless the bands are inverted, so it needn't be nearer the real one than the gap without."], "caution": "Some of these results are doubtful; see the notes after them.", "values": {"exfoliation_energy_meV_per_Å2": 11.5, "exfoliation_energy_meV_per_atom": 64, "layer_band_gap_eV": 0.96, "layer_gap_is_direct": null, "layer_least_direct_gap_eV": 1.0, "layer_least_direct_gap_at": "M", "layer_band_gap_hse06_eV": 3.17, "layer_band_gap_with_spin_orbit_eV": 0.46, "layer_ionisation_energy_eV": 3.65, "layer_electron_affinity_eV": 2.68, "layer_magnetic_order": "none", "layer_thickness_between_outermost_nuclei_Å": 3.59, "layer_strain_when_freed_percent": 0.0, "layer_spacing_in_the_crystal_Å": 6.98, "shortest_contact_between_layers_Å": 4.25}, "structure": {"free_layer": {"layer_group_in_its_standard_setting": "p-3m1", "cell": {"a": 4.402, "b": 4.402, "gamma": 120.0}, "columns": ["element", "x", "y", "height_Å"], "atoms": [["Yb", 0.0, 0.0, 0.0], ["I", 0.3333, 0.6667, -1.794], ["I", 0.6667, 0.3333, 1.794]], "relaxed_in": "r²SCAN+rVV10"}, "bulk_crystal": {"cell": {"a": 4.402, "c": 6.983}, "sites": [["Yb", "1a", 0, 0, 0], ["I", "2d", "1/3", "2/3", 0.256]], "relaxed_in": "r²SCAN+rVV10", "starting_structure": "a calculated one from the Materials Project"}}, "ground_state": {"method": "r²SCAN+rVV10", "program": "dft", "energy_above_hull_meV_per_atom": 0, "magnetic_order": "none"}, "notes_on_the_results": {"notes": ["The layer's gap comes out indirect, with its valence top at Γ and its conduction bottom at M, but by under 0.1 eV, too little for the method to settle.", "In HSE06, by the DFT code, at the same positions and without spin–orbit coupling, the layer's gap is 3.17 eV, direct or nearly so. The crystal's gap in HSE06 is 3.02 eV.", "In the DFT code's r²SCAN+rVV10, the layer's gap is 0.46 eV with spin–orbit coupling and 0.96 eV without."]}, "run_times": {"this_property": ["r²SCAN+rVV10 single point, 7 runs (3 atoms): from 5 s to 14 s (both of those: 294 k-points) on 4 vCPUs (AMD EPYC), summing to 61 s.", "r²SCAN+rVV10 relaxation in a fixed cell (3 atoms, 49 k-points, cell with vacuum, 3 steps): 25 s on 4 vCPUs (AMD EPYC).", "r²SCAN+rVV10 single point with band energies, 6 runs (3 atoms, 25 k-points, cell with vacuum): from 7 s (bands at 35 k-points) to 16 s (bands at 50 k-points) on 4 vCPUs (AMD EPYC), summing to 66 s.", "HSE06 single point with band energies, 2 runs (3 atoms, bands at 1 k-point): 21 s (144 k-points) and 40 s (72 k-points, cell with vacuum) on 16 vCPUs (AMD EPYC).", "r²SCAN+rVV10+SOC single point with band energies (3 atoms, 36 k-points, bands at 9 k-points, cell with vacuum): 31 s on 4 vCPUs (AMD EPYC).", "r²SCAN+rVV10+SOC single point with band energies (3 atoms, 36 k-points, with a search for the band edges over many further k-points, cell with vacuum): 30 s on 16 vCPUs (AMD EPYC).", "Together these used 36 vCPU-minutes."]}}